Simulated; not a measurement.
{"material": "amorphous SiO₂/largely crystalline HfO₂ with an oxide layer of 75% Ag and 25% Ti", "family": "dipole layers between amorphous silica and largely crystalline hafnia", "design": {"dopant": "Ag", "codopant": "Ti", "share": 25}, "added_cations_1e14_per_cm2": {"Ag": 5.44, "Ti": 1.81}, "method": "Learned potentials made this structure. NEP89 quenched the two films, and PET-MAD relaxed them, and then, with every mass set to 25 u, melted the middle of the stack at 5000 K, held it at 3200 K for 4.5 ps, cooled it to 1400 K in 9 ps and then to 100 K, and relaxed it. r²SCAN at 500 eV (PAW, Γ point, dipole correction) then relaxed it for up to 12 steps, towards 0.12 eV/Å. Atoms tagged 0 stayed where the potentials put them, and those tagged 2 moved as one body. The undoped stacks' and crystalline oxides' values were calculated beforehand in the DFT code, with the same PAW files. A threshold shift is the vacuum step of a blank, which is the same stack with a layer of HfO₂, less this stack's.", "check_against_measurements": "This method missed its check: for six elements, differences between mean shifts were 0.32 V off, where 0.25 was allowed and predicting no change gives 0.44. That supports a large change's direction, and not its size. The other quantities are unchecked. No measured shift was compared for Ag. Measured with Ti alone, in other stacks: about +0.25 V for 1 nm of its oxide (Maeng et al., Applied Physics Letters 96, 082905, 2010).", "limits": "There is no silicon channel, gate metal or fixed charge, and the layer was put at the interface by hand. The potentials have no explicit long-range electrostatics. PET-MAD's energies favour large dipoles more than r²SCAN's do, so it probably exaggerates differences between layers. The slab's free faces can set its gap. The melt's height is fixed by an assumed volume for each oxide, which the added thickness mostly repeats.", "note": "This is one small glass. Its step scatters from glass to glass by 0.6 to 1.2 V, depending on the layer, so only the mean of many is a prediction. A state's shares are as the DFT code divides it among the atoms, and another division would give other shares.", "zero_of_the_shifts": "The blank only adds HfO₂ to HfO₂, which should shift nothing, yet its vacuum step lies 0.26 ± 0.05 V from that of the stack with no layer, for an unknown cause. So the zero of these shifts is unsure by about that much, and those from the blank were mostly more negative than the measured ones.", "threshold_shift_of_all_cells_V": {"mean": -0.882, "standard_error": 0.079, "cells": 122, "mean_from_the_stack_with_no_layer": -0.603}, "r2SCAN": {"vacuum_step_hafnia_less_silica_eV": 1.015, "slab_gap_eV": 1.593, "highest_filled_state_shares": {"O": 0.94, "Si": 0.0, "Hf": 0.05, "Ag": 0.01, "Ti": 0.0}, "lowest_empty_state_shares": {"O": 0.4, "Si": 0.07, "Hf": 0.02, "Ag": 0.5, "Ti": 0.01}, "threshold_shift_V": -3.014, "largest_force_left_eV_per_angstrom": 0.078, "dopants": {"Ag": {"effective_coordination_number": 2.92, "oxygen_bond_angstrom": 2.297, "share_of_its_oxygens_on_Si": 0.44, "share_of_its_oxygens_on_Hf": 0.62}, "Ti": {"effective_coordination_number": 3.86, "oxygen_bond_angstrom": 1.812, "share_of_its_oxygens_on_Si": 0.25, "share_of_its_oxygens_on_Hf": 0.75}}, "Si_O_Si_bridges": 45, "oxygens_on_one_Si": 6, "O_O_bonds": 0}, "HSE06_on_that_structure": {"vacuum_step_hafnia_less_silica_eV": 1.058, "slab_gap_eV": 2.621}, "structure_from_the_learned_potentials": {"cell_angstrom": [10.5, 10.5, 29.0], "elements": "O O O O Si O O Si O O O Si O O Si O O Si O O O O O O O O O O Si O Si O Si O O Si O Si O O O O Si O Si O O Si O O Si Si Si O O Si O O O O O Si Si O Si Si O Si Si Si O O O O O O O O O O O Hf Hf O Hf Hf O O O O O O O O O O O O O Hf O Hf O Hf O O O Hf O O O O Hf O O O O O Hf O Hf O Hf Hf Hf Hf Hf Hf Hf Hf O O O Hf Hf O O Hf O O O Hf O Hf O O Ag O Ag O Ag O Ti O Ag Ti Ag O Ag", "tags": "101111010100111100110011010010011000100010010101010101110000000101001001112111112221212111222121222222121211122211112212112111112122122222221112111111111111111", "positions_angstrom": [[0.916, 1.796, 10.114], [8.316, 8.392, 5.551], [4.445, 3.629, 11.845], [1.818, 0.098, 12.412], [0.512, 3.207, 10.75], [7.821, 4.981, 11.817], [6.318, 6.711, 5.373], [3.702, 3.463, 10.396], [1.421, 1.264, 5.627], [6.502, 1.127, 10.218], [6.534, 1.057, 6.052], [5.37, 5.598, 6.064], [4.902, 9.58, 10.394], [4.162, 4.702, 9.464], [8.536, 9.142, 11.584], [10.322, 3.505, 12.206], [9.181, 1.003, 5.693], [1.27, 0.757, 8.924], [7.551, 10.231, 12.254], [10.029, 9.661, 11.717], [0.269, 9.429, 5.827], [5.67, 9.144, 5.859], [8.276, 7.642, 12.163], [3.823, 7.322, 9.536], [2.613, 5.385, 7.668], [3.252, 2.114, 13.63], [7.86, 4.992, 8.229], [8.038, 2.604, 7.409], [4.667, 2.594, 13.132], [3.978, 0.631, 5.827], [2.709, 4.539, 6.283], [9.005, 6.27, 10.045], [4.945, 7.916, 10.635], [3.137, 3.019, 6.58], [5.168, 0.045, 8.125], [8.206, 8.943, 8.452], [1.392, 9.886, 9.824], [0.126, 0.5, 6.21], [1.202, 4.577, 5.691], [2.591, 0.856, 7.997], [2.048, 3.889, 10.718], [9.595, 8.329, 7.873], [6.825, 8.054, 6.134], [6.336, 6.982, 10.511], [2.78, 1.459, 6.496], [4.052, 1.893, 9.934], [8.992, 4.563, 5.889], [7.788, 6.469, 11.136], [10.44, 6.802, 5.899], [7.94, 2.374, 12.044], [10.389, 5.257, 6.372], [1.123, 9.505, 11.418], [3.793, 6.082, 8.508], [1.607, 8.04, 11.866], [9.73, 3.664, 9.867], [6.944, 1.151, 11.786], [3.939, 5.173, 5.396], [8.042, 10.459, 7.886], [7.034, 8.044, 7.763], [0.086, 0.824, 7.822], [4.993, 6.322, 7.465], [9.786, 8.22, 6.258], [7.77, 4.099, 6.879], [8.125, 9.031, 10.024], [9.235, 4.966, 9.098], [5.088, 0.557, 9.65], [6.305, 4.276, 6.221], [5.329, 0.082, 6.502], [8.679, 3.737, 12.528], [7.97, 1.132, 6.774], [10.423, 5.112, 8.006], [4.49, 7.77, 12.155], [4.933, 5.626, 17.65], [6.798, 0.641, 18.623], [5.682, 7.072, 23.573], [9.821, 7.087, 19.87], [4.369, 3.687, 19.994], [4.445, 2.104, 17.715], [8.724, 8.901, 18.539], [3.298, 10.121, 17.454], [8.445, 1.821, 21.811], [1.725, 8.818, 23.199], [4.311, 0.069, 22.1], [1.178, 9.961, 15.306], [9.559, 3.571, 22.1], [5.631, 5.218, 19.485], [5.723, 5.316, 21.617], [9.538, 2.117, 17.661], [3.376, 7.649, 15.896], [7.246, 3.722, 16.617], [8.124, 7.067, 23.626], [2.873, 0.069, 23.624], [3.196, 5.319, 21.812], [6.067, 5.919, 14.896], [0.432, 7.071, 23.571], [10.288, 1.62, 14.516], [5.682, 3.568, 23.575], [0.475, 8.817, 21.614], [2.873, 3.568, 23.627], [1.724, 5.318, 23.199], [8.124, 0.068, 23.624], [6.977, 8.818, 23.201], [5.386, 8.639, 17.773], [1.725, 1.816, 23.2], [1.926, 2.014, 16.085], [0.473, 5.319, 21.613], [9.85, 0.062, 20.079], [1.906, 8.782, 16.804], [6.793, 3.402, 19.404], [3.196, 1.82, 21.811], [8.447, 8.818, 21.81], [8.444, 5.32, 21.809], [5.342, 7.013, 16.441], [2.16, 8.399, 18.956], [9.666, 3.427, 19.912], [1.984, 2.248, 18.996], [8.124, 3.57, 23.627], [5.723, 1.811, 21.618], [4.072, 8.856, 19.267], [0.472, 1.81, 21.615], [1.607, 1.091, 14.194], [8.284, 10.384, 16.045], [6.976, 1.817, 23.202], [0.161, 8.824, 19.4], [0.134, 1.739, 19.413], [8.936, 6.882, 17.934], [7.255, 9.592, 17.524], [10.0, 0.71, 16.28], [4.31, 3.57, 22.104], [5.49, 1.864, 19.422], [2.873, 7.068, 23.625], [5.724, 8.816, 21.617], [7.377, 7.533, 16.722], [9.561, 0.07, 22.098], [6.976, 5.318, 23.202], [3.196, 8.819, 21.81], [0.433, 3.571, 23.569], [4.311, 7.071, 22.101], [5.683, 0.07, 23.573], [0.432, 0.069, 23.571], [0.669, 0.008, 17.882], [8.418, 3.825, 18.291], [0.24, 7.825, 17.345], [9.561, 7.069, 22.098], [5.577, 3.328, 14.202], [9.714, 5.114, 17.355], [0.817, 3.886, 16.602], [5.538, 1.295, 12.617], [4.037, 9.931, 12.781], [8.488, 4.026, 14.085], [4.773, 5.776, 13.007], [4.312, 0.176, 19.995], [2.845, 1.413, 17.576], [7.563, 5.696, 18.861], [1.897, 6.058, 11.278], [6.906, 4.284, 15.023], [1.883, 4.4, 19.915], [4.545, 7.006, 19.986], [2.594, 7.755, 13.853]]}, "structure_after_r2SCAN": {"cell_angstrom": [10.5, 10.5, 29.0], "elements": "O O O O Si O O Si O O O Si O O Si O O Si O O O O O O O O O O Si O Si O Si O O Si O Si O O O O Si O Si O O Si O O Si Si Si O O Si O O O O O Si Si O Si Si O Si Si Si O O O O O O O O O O O Hf Hf O Hf Hf O O O O O O O O O O O O O Hf O Hf O Hf O O O Hf O O O O Hf O O O O O Hf O Hf O Hf Hf Hf Hf Hf Hf Hf Hf O O O Hf Hf O O Hf O O O Hf O Hf O O Ag O Ag O Ag O Ti O Ag Ti Ag O Ag", "tags": "101111010100111100110011010010011000100010010101010101110000000101001001112111112221212111222121222222121211122211112212112111112122122222221112111111111111111", "positions_angstrom": [[0.913, 1.82, 10.087], [8.316, 8.392, 5.551], [4.433, 3.636, 11.846], [1.786, 0.119, 12.431], [0.501, 3.213, 10.761], [7.801, 4.978, 11.784], [6.318, 6.711, 5.373], [3.696, 3.467, 10.408], [1.421, 1.264, 5.627], [6.492, 1.134, 10.218], [6.534, 1.057, 6.052], [5.37, 5.598, 6.064], [4.882, 9.586, 10.393], [4.155, 4.701, 9.46], [8.516, 9.148, 11.585], [10.286, 3.529, 12.198], [9.181, 1.003, 5.693], [1.27, 0.757, 8.924], [7.526, 10.239, 12.242], [10.007, 9.669, 11.693], [0.269, 9.429, 5.827], [5.67, 9.144, 5.859], [8.258, 7.645, 12.152], [3.811, 7.329, 9.522], [2.613, 5.385, 7.668], [3.209, 2.11, 13.605], [7.86, 4.992, 8.229], [8.038, 2.604, 7.409], [4.63, 2.6, 13.141], [3.978, 0.631, 5.827], [2.709, 4.539, 6.283], [8.995, 6.278, 10.03], [4.921, 7.923, 10.641], [3.137, 3.019, 6.58], [5.168, 0.045, 8.125], [8.206, 8.943, 8.452], [1.391, 9.898, 9.837], [0.126, 0.5, 6.21], [1.202, 4.577, 5.691], [2.591, 0.856, 7.997], [2.041, 3.891, 10.733], [9.595, 8.329, 7.873], [6.825, 8.054, 6.134], [6.316, 6.992, 10.512], [2.78, 1.459, 6.496], [4.041, 1.899, 9.919], [8.992, 4.563, 5.889], [7.772, 6.471, 11.127], [10.44, 6.802, 5.899], [7.921, 2.382, 12.05], [10.389, 5.257, 6.372], [1.111, 9.526, 11.444], [3.793, 6.082, 8.508], [1.581, 8.054, 11.884], [9.733, 3.662, 9.85], [6.916, 1.166, 11.797], [3.939, 5.173, 5.396], [8.042, 10.459, 7.886], [7.034, 8.044, 7.763], [0.086, 0.824, 7.822], [4.993, 6.322, 7.465], [9.786, 8.22, 6.258], [7.77, 4.099, 6.879], [8.115, 9.031, 10.017], [9.235, 4.966, 9.098], [5.078, 0.561, 9.658], [6.305, 4.276, 6.221], [5.329, 0.082, 6.502], [8.641, 3.75, 12.554], [7.97, 1.132, 6.774], [10.423, 5.112, 8.006], [4.433, 7.771, 12.144], [4.864, 5.679, 17.708], [6.732, 0.692, 18.691], [5.604, 7.127, 23.637], [9.725, 7.139, 19.924], [4.285, 3.738, 20.05], [4.406, 2.168, 17.755], [8.628, 8.949, 18.59], [3.208, 10.186, 17.508], [8.367, 1.876, 21.875], [1.647, 8.873, 23.264], [4.233, 0.124, 22.164], [1.12, 9.99, 15.322], [9.48, 3.626, 22.164], [5.551, 5.266, 19.565], [5.645, 5.37, 21.681], [9.487, 2.171, 17.698], [3.296, 7.729, 15.913], [7.183, 3.705, 16.633], [8.046, 7.122, 23.69], [2.794, 0.123, 23.688], [3.118, 5.374, 21.876], [6.001, 5.947, 14.971], [0.353, 7.126, 23.636], [10.21, 1.644, 14.537], [5.604, 3.623, 23.639], [0.396, 8.872, 21.678], [2.794, 3.623, 23.691], [1.646, 5.373, 23.263], [8.045, 0.123, 23.688], [6.899, 8.872, 23.265], [5.283, 8.685, 17.842], [1.647, 1.871, 23.264], [1.875, 2.062, 16.089], [0.395, 5.374, 21.677], [9.778, 0.12, 20.128], [1.805, 8.849, 16.892], [6.705, 3.45, 19.433], [3.117, 1.875, 21.875], [8.369, 8.873, 21.874], [8.366, 5.374, 21.874], [5.263, 7.069, 16.521], [2.075, 8.481, 19.024], [9.579, 3.473, 19.956], [1.9, 2.278, 19.006], [8.045, 3.625, 23.691], [5.645, 1.865, 21.682], [3.989, 8.902, 19.36], [0.394, 1.865, 21.68], [1.53, 1.127, 14.258], [8.184, 10.437, 16.106], [6.897, 1.872, 23.266], [0.069, 8.87, 19.478], [0.062, 1.795, 19.484], [8.845, 6.928, 17.997], [7.157, 9.639, 17.595], [9.9, 0.75, 16.335], [4.232, 3.625, 22.168], [5.414, 1.906, 19.5], [2.794, 7.123, 23.689], [5.645, 8.871, 21.681], [7.28, 7.582, 16.774], [9.483, 0.124, 22.162], [6.897, 5.373, 23.266], [3.117, 8.874, 21.874], [0.354, 3.625, 23.633], [4.232, 7.125, 22.165], [5.604, 0.125, 23.637], [0.353, 0.124, 23.636], [0.551, -0.004, 17.888], [8.34, 3.864, 18.354], [0.166, 7.848, 17.409], [9.483, 7.124, 22.162], [5.539, 3.351, 14.195], [9.596, 5.162, 17.364], [0.721, 3.939, 16.631], [5.505, 1.3, 12.611], [3.989, 9.923, 12.858], [8.437, 4.086, 14.092], [4.681, 5.848, 13.155], [4.232, 0.233, 20.054], [2.812, 1.484, 17.603], [7.481, 5.732, 18.911], [1.969, 6.064, 11.378], [6.849, 4.32, 15.069], [1.803, 4.461, 19.975], [4.467, 7.054, 20.045], [2.487, 7.787, 13.916]]}, "run_times": ["melt and quench of 2 cells with the learned potential PET-MAD, 64 runs (159 atoms): 2,038 to 5,096 s each on 4 vCPUs (AMD EPYC, Intel Xeon).", "r²SCAN relaxation, 122 runs (159 atoms): 91 to 1,051 s each on 16 vCPUs (AMD EPYC, Intel Xeon).", "HSE06 single point, 4 runs (159 atoms): 439 to 852 s each on 16 vCPUs (AMD EPYC, Intel Xeon)."]}